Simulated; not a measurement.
{"material": "amorphous SiO₂/largely crystalline HfO₂ with an oxide layer of 75% Ce and 25% Sr", "family": "dipole layers between amorphous silica and largely crystalline hafnia", "design": {"dopant": "Sr", "codopant": "Ce", "share": 75}, "added_cations_1e14_per_cm2": {"Ce": 5.44, "Sr": 1.81}, "method": "Learned potentials made this structure. NEP89 quenched the two films, and PET-MAD relaxed them, and then, with every mass set to 25 u, melted the middle of the stack at 5000 K, held it at 3200 K for 4.5 ps, cooled it to 1400 K in 9 ps and then to 100 K, and relaxed it. r²SCAN at 500 eV (PAW, Γ point, dipole correction) then relaxed it for up to 12 steps, towards 0.12 eV/Å. Atoms tagged 0 stayed where the potentials put them, and those tagged 2 moved as one body. The undoped stacks' and crystalline oxides' values were calculated beforehand in the DFT code, with the same PAW files. A threshold shift is the vacuum step of a blank, which is the same stack with a layer of HfO₂, less this stack's.", "check_against_measurements": "This method missed its check: for six elements, differences between mean shifts were 0.32 V off, where 0.25 was allowed and predicting no change gives 0.44. That supports a large change's direction, and not its size. The other quantities are unchecked. No measured shift was compared for Ce. Measured with Sr alone, in other stacks: the most negative of five caps of unknown dose (Kirsch et al., Applied Physics Letters, 2008), whose shifts were 0.25 to 0.6 V in size (Sivasubramani et al., VLSI Symposium 2007).", "limits": "There is no silicon channel, gate metal or fixed charge, and the layer was put at the interface by hand. The potentials have no explicit long-range electrostatics. PET-MAD's energies favour large dipoles more than r²SCAN's do, so it probably exaggerates differences between layers. The slab's free faces can set its gap. The melt's height is fixed by an assumed volume for each oxide, which the added thickness mostly repeats.", "note": "This is one small glass. Its step scatters from glass to glass by 0.6 to 1.2 V, depending on the layer, so only the mean of many is a prediction. A state's shares are as the DFT code divides it among the atoms, and another division would give other shares.", "zero_of_the_shifts": "The blank only adds HfO₂ to HfO₂, which should shift nothing, yet its vacuum step lies 0.26 ± 0.05 V from that of the stack with no layer, for an unknown cause. So the zero of these shifts is unsure by about that much, and those from the blank were mostly more negative than the measured ones.", "threshold_shift_of_all_cells_V": {"mean": -0.599, "standard_error": 0.063, "cells": 122, "mean_from_the_stack_with_no_layer": -0.347}, "r2SCAN": {"vacuum_step_hafnia_less_silica_eV": -1.763, "slab_gap_eV": 1.239, "highest_filled_state_shares": {"O": 0.96, "Si": 0.0, "Hf": 0.03, "Ce": 0.01, "Sr": 0.0}, "lowest_empty_state_shares": {"O": 0.04, "Si": 0.0, "Hf": 0.0, "Ce": 0.96, "Sr": 0.0}, "threshold_shift_V": 0.17, "largest_force_left_eV_per_angstrom": 0.079, "dopants": {"Ce": {"effective_coordination_number": 5.27, "oxygen_bond_angstrom": 2.262, "share_of_its_oxygens_on_Si": 0.52, "share_of_its_oxygens_on_Hf": 0.55}, "Sr": {"effective_coordination_number": 5.04, "oxygen_bond_angstrom": 2.521, "share_of_its_oxygens_on_Si": 0.56, "share_of_its_oxygens_on_Hf": 0.56}}, "Si_O_Si_bridges": 39, "oxygens_on_one_Si": 18, "O_O_bonds": 0}, "structure_from_the_learned_potentials": {"cell_angstrom": [10.5, 10.5, 29.0], "elements": "O O O Si O Si O Si O O O Si Si O Si O Si O O Si O O O Si Si O O O Si Si O Si O Si O Si O Si O Si O O Si O Si O O O O Si O O O O O O O O O O Si O Si O Si O O O O O Si O O O O O Hf O Hf Hf Hf Hf O O O O Hf O O Hf O O Hf O O Hf O O Hf O O O Hf O O O O Hf O Hf Hf O O O Hf O Hf O Hf O Hf O O Hf O O O O O O O O O O Hf Hf O Hf O Hf O O Hf O O O O O O O Ce Ce O Sr Ce O Sr O Ce Ce O O O O O Ce", "tags": "0001011001011100000101101101110001101010100110110100101011000011010100011111211122112121222222122211211121212212221112121112222121121121221221121111111111111111111111", "positions_angstrom": [[5.747, 2.725, 7.457], [1.735, 3.892, 5.488], [0.318, 4.396, 7.635], [6.354, 2.928, 8.995], [6.294, 5.914, 7.317], [0.859, 3.574, 11.588], [9.821, 3.497, 12.11], [0.259, 4.372, 6.007], [9.318, 0.576, 5.227], [1.269, 2.224, 15.69], [5.131, 6.697, 5.221], [1.967, 3.465, 16.388], [0.246, 5.251, 9.107], [9.23, 2.09, 14.951], [8.843, 1.992, 5.887], [10.344, 5.91, 5.604], [7.461, 5.685, 8.419], [9.013, 8.357, 5.866], [1.593, 8.544, 7.591], [6.414, 8.816, 11.117], [6.5, 4.325, 5.266], [5.601, 8.822, 9.69], [6.707, 2.466, 12.169], [5.953, 2.95, 5.868], [1.491, 8.118, 9.144], [8.734, 0.82, 12.002], [3.918, 0.04, 8.453], [9.478, 5.881, 10.082], [0.124, 1.224, 15.185], [4.255, 8.935, 8.816], [9.634, 3.344, 5.397], [9.035, 6.769, 6.068], [1.346, 0.962, 8.259], [1.339, 5.28, 14.104], [3.053, 9.477, 14.464], [6.416, 5.857, 5.688], [0.532, 8.898, 10.146], [2.049, 9.017, 6.108], [1.617, 2.167, 11.507], [10.226, 0.905, 8.29], [7.003, 6.368, 9.788], [4.352, 7.884, 7.56], [3.193, 3.701, 6.216], [1.224, 6.525, 9.018], [8.201, 6.593, 10.869], [0.735, 9.336, 5.251], [3.036, 8.318, 9.744], [7.363, 5.257, 14.848], [9.304, 1.963, 7.456], [2.535, 0.193, 13.581], [8.743, 6.346, 7.641], [9.842, 10.011, 7.563], [10.364, 0.048, 16.23], [4.4, 3.028, 5.303], [6.388, 10.38, 11.538], [3.531, 5.275, 6.697], [5.116, 3.288, 10.001], [3.531, 1.486, 13.498], [7.236, 1.981, 5.552], [2.794, 10.474, 6.216], [9.833, 9.723, 5.963], [7.792, 6.409, 5.113], [7.323, 1.213, 11.308], [7.13, 1.662, 9.72], [3.943, 6.858, 6.324], [9.839, 1.116, 9.795], [7.516, 4.09, 8.736], [0.879, 0.595, 13.852], [2.828, 7.73, 5.51], [3.059, 2.506, 7.339], [2.815, 0.906, 7.568], [2.292, 10.082, 12.068], [2.892, 0.316, 19.201], [4.867, 9.26, 17.306], [7.981, 8.235, 11.061], [7.974, 1.686, 18.458], [0.567, 5.608, 23.456], [10.303, 5.031, 14.623], [7.627, 2.181, 16.408], [0.988, 0.606, 19.987], [2.318, 8.272, 22.352], [7.566, 5.609, 23.456], [7.547, 7.217, 17.404], [5.456, 0.218, 19.636], [7.568, 6.861, 21.873], [7.714, 9.382, 18.704], [9.316, 8.272, 22.355], [9.353, 0.285, 20.2], [7.565, 4.137, 22.069], [5.813, 3.021, 22.358], [0.566, 9.387, 22.069], [9.315, 4.461, 23.884], [7.568, 0.356, 23.462], [7.564, 1.61, 21.881], [6.132, 3.304, 17.477], [0.566, 0.355, 23.463], [5.821, 9.709, 23.884], [2.316, 4.459, 23.886], [0.577, 3.808, 19.386], [2.03, 2.661, 20.205], [7.569, 9.39, 22.065], [0.928, 4.169, 17.417], [7.629, 7.257, 19.456], [6.341, 5.549, 19.526], [5.811, 1.653, 23.835], [3.95, 4.274, 19.288], [2.314, 6.901, 23.824], [0.68, 7.415, 19.509], [5.816, 6.904, 23.826], [4.065, 5.608, 23.454], [7.587, 3.912, 19.051], [4.063, 4.135, 22.066], [9.314, 9.707, 23.887], [9.318, 1.651, 23.835], [9.456, 0.029, 18.016], [9.361, 7.902, 20.275], [6.741, 8.973, 16.748], [2.314, 1.649, 23.837], [6.466, 6.847, 13.864], [5.814, 4.463, 23.881], [4.152, 9.206, 19.201], [0.258, 1.664, 18.533], [6.2, 2.738, 20.195], [2.314, 3.018, 22.361], [0.566, 6.86, 21.871], [4.066, 6.861, 21.871], [2.319, 9.706, 23.882], [4.824, 4.31, 13.305], [9.319, 6.902, 23.828], [0.35, 7.06, 17.481], [3.779, 7.191, 18.426], [0.566, 1.608, 21.879], [2.382, 8.322, 20.271], [7.061, 8.343, 14.877], [9.314, 3.02, 22.36], [4.397, 6.079, 19.86], [4.063, 1.609, 21.879], [5.819, 8.272, 22.352], [8.885, 5.622, 18.971], [4.068, 0.356, 23.462], [4.071, 9.388, 22.068], [9.262, 3.34, 20.226], [7.365, 0.683, 20.048], [0.566, 4.135, 22.069], [0.498, 9.459, 18.77], [1.787, 6.8, 14.047], [8.625, 3.82, 17.2], [2.371, 4.58, 15.232], [5.686, 8.008, 20.191], [6.492, 2.75, 14.9], [4.215, 2.276, 19.059], [0.26, 0.247, 11.43], [5.639, 7.885, 12.222], [2.855, 7.755, 16.08], [9.415, 5.781, 16.691], [7.87, 5.938, 12.321], [3.119, 7.868, 12.387], [1.673, 4.547, 12.648], [4.341, 2.828, 12.022], [8.257, 3.759, 13.439], [1.391, 5.561, 19.724], [3.436, 3.029, 16.915], [4.895, 6.418, 15.023], [0.914, 4.19, 10.102], [7.721, 0.176, 16.463], [5.08, 4.256, 15.537]]}, "structure_after_r2SCAN": {"cell_angstrom": [10.5, 10.5, 29.0], "elements": "O O O Si O Si O Si O O O Si Si O Si O Si O O Si O O O Si Si O O O Si Si O Si O Si O Si O Si O Si O O Si O Si O O O O Si O O O O O O O O O O Si O Si O Si O O O O O Si O O O O O Hf O Hf Hf Hf Hf O O O O Hf O O Hf O O Hf O O Hf O O Hf O O O Hf O O O O Hf O Hf Hf O O O Hf O Hf O Hf O Hf O O Hf O O O O O O O O O O Hf Hf O Hf O Hf O O Hf O O O O O O O Ce Ce O Sr Ce O Sr O Ce Ce O O O O O Ce", "tags": "0001011001011100000101101101110001101010100110110100101011000011010100011111211122112121222222122211211121212212221112121112222121121121221221121111111111111111111111", "positions_angstrom": [[5.747, 2.725, 7.457], [1.735, 3.892, 5.488], [0.318, 4.396, 7.635], [6.41, 2.897, 8.962], [6.294, 5.914, 7.317], [1.154, 3.601, 11.546], [10.177, 3.347, 12.145], [0.259, 4.372, 6.007], [9.318, 0.576, 5.227], [1.673, 2.243, 15.504], [5.131, 6.697, 5.221], [2.376, 3.447, 16.26], [0.313, 5.243, 9.087], [9.604, 2.084, 14.859], [8.843, 1.992, 5.887], [10.344, 5.91, 5.604], [7.461, 5.685, 8.419], [9.013, 8.357, 5.866], [1.593, 8.544, 7.591], [6.534, 8.805, 11.062], [6.5, 4.325, 5.266], [5.632, 8.821, 9.686], [6.892, 2.481, 12.055], [5.953, 2.95, 5.868], [1.526, 8.124, 9.142], [8.869, 0.82, 11.999], [3.918, 0.04, 8.453], [9.535, 5.832, 10.029], [0.501, 1.25, 15.06], [4.283, 8.94, 8.806], [9.634, 3.344, 5.397], [9.035, 6.769, 6.068], [1.346, 0.962, 8.259], [1.676, 5.304, 14.039], [3.309, 9.435, 14.315], [6.416, 5.857, 5.688], [0.598, 8.94, 10.152], [2.049, 9.017, 6.108], [2.022, 2.256, 11.421], [10.226, 0.905, 8.29], [7.032, 6.338, 9.809], [4.352, 7.884, 7.56], [3.193, 3.701, 6.216], [1.259, 6.539, 9.01], [8.294, 6.578, 10.815], [0.735, 9.336, 5.251], [3.073, 8.307, 9.727], [7.571, 5.148, 14.71], [9.304, 1.963, 7.456], [2.812, 0.161, 13.446], [8.743, 6.346, 7.641], [9.842, 10.011, 7.563], [10.836, 0.05, 16.095], [4.4, 3.028, 5.303], [6.539, 10.367, 11.488], [3.531, 5.275, 6.697], [5.179, 3.257, 9.966], [3.813, 1.444, 13.458], [7.236, 1.981, 5.552], [2.794, 10.474, 6.216], [9.833, 9.723, 5.963], [7.792, 6.409, 5.113], [7.482, 1.186, 11.236], [7.2, 1.621, 9.65], [3.943, 6.858, 6.324], [9.894, 1.164, 9.804], [7.516, 4.09, 8.736], [1.17, 0.605, 13.701], [2.828, 7.73, 5.51], [3.059, 2.506, 7.339], [2.815, 0.906, 7.568], [2.556, 10.113, 11.922], [3.566, 0.239, 19.101], [5.459, 9.224, 17.207], [8.094, 8.223, 10.954], [8.644, 1.604, 18.339], [1.262, 5.51, 23.345], [10.658, 5.023, 14.568], [8.044, 2.061, 16.33], [1.668, 0.549, 19.87], [3.013, 8.175, 22.24], [8.261, 5.511, 23.345], [8.186, 7.125, 17.321], [6.131, 0.12, 19.541], [8.262, 6.763, 21.761], [8.378, 9.298, 18.595], [10.011, 8.174, 22.243], [10.034, 0.208, 20.088], [8.259, 4.039, 21.957], [6.508, 2.924, 22.247], [1.26, 9.29, 21.957], [10.01, 4.363, 23.772], [8.262, 0.259, 23.351], [8.259, 1.513, 21.769], [6.542, 3.002, 17.431], [1.261, 0.258, 23.351], [6.516, 9.612, 23.772], [3.011, 4.361, 23.774], [1.238, 3.755, 19.321], [2.708, 2.596, 20.09], [8.264, 9.292, 21.954], [1.347, 4.113, 17.323], [8.29, 7.171, 19.376], [7.0, 5.453, 19.405], [6.506, 1.555, 23.723], [4.606, 4.211, 19.143], [3.009, 6.803, 23.712], [1.363, 7.35, 19.39], [6.511, 6.806, 23.714], [4.76, 5.511, 23.343], [8.228, 3.814, 18.976], [4.758, 4.038, 21.954], [10.009, 9.61, 23.775], [10.012, 1.553, 23.723], [10.107, -0.065, 17.937], [10.042, 7.808, 20.157], [7.313, 8.875, 16.668], [3.008, 1.551, 23.725], [6.742, 6.799, 13.794], [6.508, 4.365, 23.769], [4.811, 9.128, 19.112], [0.938, 1.592, 18.424], [6.876, 2.638, 20.102], [3.009, 2.921, 22.25], [1.261, 6.762, 21.759], [4.761, 6.764, 21.759], [3.013, 9.609, 23.77], [5.104, 4.239, 13.299], [10.013, 6.804, 23.717], [0.997, 6.987, 17.39], [4.446, 7.11, 18.301], [1.261, 1.511, 21.768], [3.075, 8.23, 20.157], [7.514, 8.208, 14.802], [10.009, 2.923, 22.248], [5.044, 6.003, 19.736], [4.758, 1.512, 21.767], [6.514, 8.175, 22.24], [9.549, 5.512, 18.882], [4.763, 0.258, 23.35], [4.766, 9.291, 21.956], [9.924, 3.267, 20.118], [8.027, 0.6, 19.941], [1.261, 4.038, 21.957], [1.19, 9.391, 18.634], [2.077, 6.834, 14.015], [8.95, 3.819, 17.033], [2.736, 4.591, 15.126], [6.368, 7.914, 20.076], [6.908, 2.647, 14.799], [4.874, 2.201, 18.924], [0.462, 0.33, 11.379], [5.823, 7.87, 12.205], [3.281, 7.76, 16.015], [9.967, 5.72, 16.639], [8.048, 5.901, 12.265], [3.322, 7.849, 12.28], [1.98, 4.622, 12.553], [4.452, 2.8, 11.951], [8.436, 3.618, 13.325], [2.097, 5.494, 19.587], [3.836, 3.026, 16.803], [5.209, 6.379, 14.991], [1.055, 4.218, 10.067], [8.194, 0.084, 16.336], [5.464, 4.193, 15.449]]}, "run_times": ["melt and quench of 2 cells with the learned potential PET-MAD, 64 runs (166 atoms): 2,033 to 5,588 s each on 4 vCPUs (AMD EPYC, Intel Xeon).", "r²SCAN relaxation, 128 runs (166 atoms): 487 to 14,001 s each on 16 vCPUs (AMD EPYC, Intel Xeon).", "HSE06 single point, 4 runs (166 atoms): 531 to 1,068 s each on 16 vCPUs (AMD EPYC, Intel Xeon)."]}